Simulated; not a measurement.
{"formula": "Y6Ag2N", "space_group": "P2_1/c", "property": "magnetic ground state among collinear orders", "method": {"name": "r²SCAN", "program": "dft", "known_error": "On metals with no moment on V to Ni or in an f shell in our tests, it told rightly whether a magnet has a net moment or is an antiferromagnet in 4 of 7, gave moments to 7 of 18 that have no magnetic order, and made weak magnets' moments several times too large. Its competing phases and elements may have used any of our builds. Put on one zero, their energies agreed within 0.13 meV per atom in nine of ten, but about one magnetic run in fifty ended in another state."}, "structure": {"cell": {"a": 6.74, "b": 6.906, "c": 11.761, "beta": 124.71}, "sites": [["Y", "4e", 0.1432, 0.0129, 0.2421], ["Y", "4e", 0.2599, 0.7262, 0.0502], ["Y", "4e", 0.3264, 0.2143, 0.0508], ["Ag", "4e", 0.2696, 0.042, 0.7496], ["N", "2a", 0, 0, 0]], "relaxed_in": "r²SCAN", "starting_structure": "a calculated one from the Alexandria database"}, "values": {"magnetic_order": "none", "kind_of_order_is_decided_in_this_method": true, "net_moment_μB_per_formula_unit": 0.0}, "ground_state": {"method": "r²SCAN", "program": "dft", "energy_above_hull_meV_per_atom": 23}, "notes_on_the_results": {"notes": ["No lower state came from starting with parallel or opposed spins."]}}